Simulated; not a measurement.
{"title": "SiH₄(g) → SiH₃* + H*, at the two atoms of one dimer (bare Si and bare Si) on Si(001)-2×1, with one P atom in the nearest like top site that isn't bonded to the site", "sort": "dissociative adsorption", "process": "epitaxy on Si from the vapour, or its doping, pretreatment or contamination", "equation": "SiH₄(g) → SiH₃* + H*", "surface": "Si(001)-2×1, with one P atom in the nearest like top site that isn't bonded to the site: rows of dimers, eight to a cell. It is clean. The site is the two atoms of one dimer (Si and Si), which are bare. In the equation, * marks a group on the surface.", "molecules": ["silane"], "series": [{"series": "dissociative adsorption, as a guest atom changes (reaction: SiH₄(g) → SiH₃* + H*; crystal: Si; face: (001)-2×1; cover of the other sites: none; at the two atoms of one dimer (bare Si and bare Si))", "what_changes": "a guest atom", "here": "with one P atom in the nearest like top site that isn't bonded to the site"}, {"series": "dissociative adsorption, as the reaction changes (crystal: Si; face: (001)-2×1; cover of the other sites: none; a guest atom: with one P atom in the nearest like top site that isn't bonded to the site; at the two atoms of one dimer (bare Si and bare Si))", "what_changes": "the reaction", "here": "SiH₄(g) → SiH₃* + H*"}], "method": {"slab": "The slab has 7 atomic layers, and was built at the bulk's r²SCAN+rVV10 lattice constants. Its lowest two layers are held, as is the underside's ending of H. The top's reconstruction and cover were chosen, and weren't tested against others. For this record DFT relaxed all but the 64 held atoms of the slab's 144 (Si₁₁₁PH₃₂), in a periodic cell of 15.37 by 15.37 Å at 90° (2.36 nm²) that is 25 Å high.", "dft": "Plane-wave PAW DFT in our DFT code, with a cutoff of 510 eV (around which the plane waves fade out), the single k-point (0.25, 0.25), Gaussian smearing of 0.02 eV and a dipole correction. Each gas is one molecule in a box, at the same cutoff. Structures were converged on r²SCAN+rVV10's own forces, to 0.03 eV/Å unless a doubt says otherwise, by our optimiser, in which a learned potential only chooses the next point. Each energy is then a single point with a search for lower electronic states, magnetic ones included. The values in HSE06-D3(BJ), rev-vdW-DF2 and RPBE are such single points on r²SCAN+rVV10's structures, and not those methods' own minima or saddles. RPBE has no dispersion term, so can put a state that dispersion binds, as it does a large adsorbed molecule, far too high.", "search": "Paths were searched with the potential PET-MAD (PET-MAD-S 1.6, learned from r²SCAN without spin), with D3(BJ) added. From 2 choices of reacting atoms it relaxed 196 poses with the bonds half made, tried to climb from 11 of them to saddles, and drove the bonds from 36 other starts, and found 16 paths, repeats included. Some of those tries were on this slab with its other bare atoms of group IV capped by H, since the potential can let them catch the fragments. A saddle from there was only a first guess on the bare slab. 2 of the lowest paths were then tried in DFT. The record gives one that runs downhill from the gas if there is one, and otherwise the lowest, preferring those without side reactions. Each saddle has a negative curvature in DFT, and was followed down on both sides. A lower path, or another reaction altogether, may exist. Any barrier between the gas and the path's start wasn't searched for in DFT.", "zero_point_terms": "They are harmonic, from the vibrations of 11 atoms at and around the reacting bonds, with all the others held. Each is for r²SCAN+rVV10's own states, and needn't suit a method whose value is between others.", "warnings": "The optimiser's points go through the program's interface for dynamics, which can warn of a trajectory's energy whenever the search jumps to an unrelated structure. A real change of electronic state at a given structure shows against its single point, and is then listed as a doubt."}, "known_errors": ["This sort of step missed our check against measurements. Against 3 measured activation energies of hydrides' and HCl's sticking on Si(001) and Ge(001), with zero-point terms added and the lowest of our mechanisms for each, r²SCAN+rVV10 was off by 0.33 eV on average (98% of their mean size), and too low in each. On the same structures the error was 0.26 eV (77%) in HSE06-D3(BJ), 0.21 eV (62%) in rev-vdW-DF2, 0.19 eV (57%) in RPBE. An apparent activation energy of sticking is only a rough measure of the saddle's energy from the gas.", "In 94 random steps of this kind, a second search with two to four times the tries found a path more than 0.1 eV lower, or one with no barrier, in 6, where barriers averaged 1.0 eV. Six slower ones hadn't ended, and neither search can find a mechanism that wasn't among its routes.", "On our structures, mostly of non-metals, VASP's single points repeated 133 of r²SCAN+rVV10's barriers to 0.008 eV on average (1% of their mean size), and 159 reaction energies to 0.012 eV (1%). A finer k-mesh moved such values by under 0.01 eV on average (under 1%), and by 0.17 eV at most.", "Energies are electronic ones, extrapolated to no smearing, with no zero-point, thermal or entropy terms and no spin–orbit coupling. They hold for this slab and coverage, and the slab's size wasn't varied for this case."], "reacting_bonds": {"site_and_mechanism": "SiH₃ goes to a surface Si atom and H to the other", "bonds_to_form": ["Si145–Si11", "H146–Si12"], "bonds_to_break": ["Si145–H146"]}, "outcome": "One saddle was found on the path.", "values": [{"quantity": "barrier", "definition": "The energy of the saddle less that of the path's start.", "eV": {"r²SCAN+rVV10": 0.22, "HSE06-D3(BJ)": 0.23, "rev-vdW-DF2": 0.3, "RPBE": 0.28}, "agreement": "The slab's 3 methods with dispersion span 0.08 eV, or 36% of r²SCAN+rVV10's value.", "zero_point_term_to_add_eV": {"r²SCAN+rVV10": -0.02}}, {"quantity": "saddle's energy from the gas", "definition": "The energy of the saddle less that of the reactants apart. It's negative where the saddle lies below the gas's level.", "eV": {"r²SCAN+rVV10": -0.13, "HSE06-D3(BJ)": -0.22, "rev-vdW-DF2": -0.02, "RPBE": 0.32}, "agreement": "The slab's 3 methods with dispersion agree on the sign, and span 0.20 eV, or 154% of r²SCAN+rVV10's value. RPBE, without dispersion, has the opposite sign to r²SCAN+rVV10.", "zero_point_term_to_add_eV": {"r²SCAN+rVV10": 0.02}}, {"quantity": "reverse barrier", "definition": "The energy of the saddle less that of the path's end.", "eV": {"r²SCAN+rVV10": 2.19, "HSE06-D3(BJ)": 2.17, "rev-vdW-DF2": 2.07, "RPBE": 2.07}, "agreement": "The slab's 3 methods with dispersion span 0.12 eV, or 5% of r²SCAN+rVV10's value.", "zero_point_term_to_add_eV": {"r²SCAN+rVV10": -0.03}}, {"quantity": "largest rise", "definition": "Each method's own largest rise from one state to a later one, between the reactants and the products, among the states that it calculated. In r²SCAN+rVV10 it's from the path's start to the saddle.", "eV": {"r²SCAN+rVV10": 0.22, "HSE06-D3(BJ)": 0.23, "rev-vdW-DF2": 0.3, "RPBE": 0.32}, "agreement": "The slab's 3 methods with dispersion span 0.08 eV, or 36% of r²SCAN+rVV10's value.", "zero_point_term_to_add_eV": {"r²SCAN+rVV10": -0.02}}, {"quantity": "adsorption energy", "definition": "The energy of the path's start less that of the reactants apart. It's negative where the gas binds, before it reacts. Only places near the reacting sites were searched.", "eV": {"r²SCAN+rVV10": -0.36, "HSE06-D3(BJ)": -0.45, "rev-vdW-DF2": -0.31, "RPBE": 0.04}, "agreement": "The slab's 3 methods with dispersion agree on the sign, and span 0.14 eV, or 39% of r²SCAN+rVV10's value. RPBE, without dispersion, has the opposite sign to r²SCAN+rVV10.", "zero_point_term_to_add_eV": {"r²SCAN+rVV10": 0.04}}, {"quantity": "reaction energy", "definition": "The energy of the path's end less that of the reactants apart. It's negative where the step releases energy. The product is the minimum in which this path ends, and may not be the lowest.", "eV": {"r²SCAN+rVV10": -2.32, "HSE06-D3(BJ)": -2.39, "rev-vdW-DF2": -2.09, "RPBE": -1.75}, "agreement": "The slab's 3 methods with dispersion agree on the sign, and span 0.30 eV, or 13% of r²SCAN+rVV10's value. RPBE, without dispersion, has the same sign as r²SCAN+rVV10.", "zero_point_term_to_add_eV": {"r²SCAN+rVV10": 0.06}}], "rate_constants": {"about": "log₁₀ of rates in s⁻¹ over one saddle at one site, by harmonic transition-state theory. Each takes its method's energies, and r²SCAN+rVV10's quantum vibrations of the atoms that the zero-point terms cover, with those under 50 cm⁻¹ raised to that. The spread is that of the methods with dispersion. It isn't the whole error, since tunnelling, other paths, anharmonic motion and the other atoms' entropy are left out. None is given where a barrier is too low for the theory, or from a molecule that the method binds by under 3kT. They haven't been checked against measurements, and aren't rates of growth or etching.", "tables": [{"of": "From the gas over the saddle. It's for a free site and an ideal gas at 1 Torr, and holds while adsorbed molecules mostly desorb again. None is given where they would mostly fill the site.", "rates": [{"celsius": 400, "log10_per_second": {"r²SCAN+rVV10": 3.4, "HSE06-D3(BJ)": 4.0, "rev-vdW-DF2": 2.5, "RPBE": 0.0}, "spread_in_decades": 1.5}, {"celsius": 600, "log10_per_second": {"r²SCAN+rVV10": 3.3, "HSE06-D3(BJ)": 3.8, "rev-vdW-DF2": 2.6, "RPBE": 0.7}, "spread_in_decades": 1.2}, {"celsius": 800, "log10_per_second": {"r²SCAN+rVV10": 3.3, "HSE06-D3(BJ)": 3.7, "rev-vdW-DF2": 2.7, "RPBE": 1.2}, "spread_in_decades": 1.0}, {"celsius": 1000, "log10_per_second": {"r²SCAN+rVV10": 3.3, "HSE06-D3(BJ)": 3.7, "rev-vdW-DF2": 2.9, "RPBE": 1.5}, "spread_in_decades": 0.8}]}, {"of": "From the path's start over the saddle. The molecule can desorb instead, so this doesn't rank gases by how readily they react.", "rates": [{"celsius": 400, "log10_per_second": {"r²SCAN+rVV10": 10.4, "HSE06-D3(BJ)": 10.3, "rev-vdW-DF2": 9.9, "RPBE": null}, "spread_in_decades": 0.5}, {"celsius": 600, "log10_per_second": {"r²SCAN+rVV10": 10.8, "HSE06-D3(BJ)": 10.7, "rev-vdW-DF2": 10.3, "RPBE": null}, "spread_in_decades": 0.5}, {"celsius": 800, "log10_per_second": {"r²SCAN+rVV10": 11.0, "HSE06-D3(BJ)": 10.9, "rev-vdW-DF2": null, "RPBE": null}}, {"celsius": 1000, "log10_per_second": {"r²SCAN+rVV10": null, "HSE06-D3(BJ)": 11.1, "rev-vdW-DF2": null, "RPBE": null}}]}, {"of": "Backwards from the path's end over the saddle.", "rates": [{"celsius": 400, "log10_per_second": {"r²SCAN+rVV10": -3.6, "HSE06-D3(BJ)": -3.5, "rev-vdW-DF2": -2.7, "RPBE": -2.7}, "spread_in_decades": 0.9}, {"celsius": 600, "log10_per_second": {"r²SCAN+rVV10": 0.1, "HSE06-D3(BJ)": 0.2, "rev-vdW-DF2": 0.8, "RPBE": 0.8}, "spread_in_decades": 0.7}, {"celsius": 800, "log10_per_second": {"r²SCAN+rVV10": 2.5, "HSE06-D3(BJ)": 2.5, "rev-vdW-DF2": 3.0, "RPBE": 3.0}, "spread_in_decades": 0.5}, {"celsius": 1000, "log10_per_second": {"r²SCAN+rVV10": 4.1, "HSE06-D3(BJ)": 4.1, "rev-vdW-DF2": 4.5, "RPBE": 4.5}, "spread_in_decades": 0.4}]}]}, "notes": ["HSE06-D3(BJ)'s values are less sure, since the program warned of the surface before the step, the path's start, the saddle and the path's end (dispersion reference change)."], "states": {"about": "All of these are r²SCAN+rVV10's, unless a key names another method. An atom's number is its place in the cell, and a bonded neighbour is any atom within about 1.3 times the sum of the covalent radii, which at a saddle can be a mere contact. Energies count from the surface before the step, with any arriving gas far away. An imaginary wavenumber is from DFT's curvature along a direction that the optimiser's model gave, so its size is a lower limit. Stiff vibrations are the harmonic ones above 1300 cm⁻¹, of the atoms around the reacting bonds alone. Bader's charges are left out where their basins were doubtful, and on a slab with covalent bonds between like atoms, where their signs can mislead. Löwdin's are on another scale, and are too positive by the electrons that their orbitals miss, as their mean shows. Atoms' moments are Hirshfeld's. A slab's gap and edges are those of the whole thin slab at its k-points, surface states and underside included, so they aren't the material's own. Those points omit Γ, so they can overstate even the slab's gap, and serve only to compare states. Where a molecule has no bound empty level, its LUMO is a state of its box. The dipole is the whole cell's, and is positive where its positive end is on top.", "in_order": [{"state": "the surface before the step", "is": "a minimum", "bonded_neighbours_Å": {"Si11": "Si12 2.31, Si27 2.39, Si23 2.40", "Si12": "Si11 2.31, Si24 2.32, Si28 2.33"}, "loewdin_charges_e": {"Si11": -0.13, "Si12": 0.22, "mean of all atoms": 0.04}, "moments_muB": {"cell": 1.0, "Si8": 0.55}, "gap_eV": {"r²SCAN+rVV10": 0.59, "HSE06-D3(BJ)": 0.95}, "band_edges_from_the_vacuum_eV": {"r²SCAN+rVV10": {"highest_filled": -5.33, "lowest_empty": -4.73}, "HSE06-D3(BJ)": {"highest_filled": -5.48, "lowest_empty": -4.53}}, "dipole_e_Å": -0.34}, {"state": "the arriving gas", "is": "a molecule of SiH₄", "lengths_Å": {"Si145–H146": 1.48}, "stiff_vibrations_per_cm": [2237, 2242, 2243, 2244], "bonded_neighbours_Å": {"Si145": "H148 1.48, H147 1.48, H146 1.48, H149 1.48", "H146": "Si145 1.48"}, "loewdin_charges_e": {"Si145": 0.56, "H146": -0.08, "mean of all atoms": 0.05}, "homo_lumo_gap_eV": {"r²SCAN+rVV10": 8.81, "HSE06-D3(BJ)": 9.0}}, {"state": "the path's start", "is": "a minimum", "energy_eV": -0.36, "lengths_Å": {"Si145–Si11": 3.66, "H146–Si12": 1.82, "Si145–H146": 1.55}, "stiff_vibrations_per_cm": [1861, 2233, 2275, 2295], "bonded_neighbours_Å": {"Si11": "Si12 2.37, Si27 2.40, Si23 2.40", "Si12": "H146 1.82, Si24 2.34, Si28 2.35, Si11 2.37", "Si145": "H149 1.47, H147 1.47, H148 1.48, H146 1.55", "H146": "Si145 1.55, Si12 1.82"}, "loewdin_charges_e": {"Si11": -0.2, "Si12": 0.24, "Si145": 0.66, "H146": -0.09, "mean of all atoms": 0.04}, "moments_muB": {"cell": 1.0, "Si8": 0.55}, "gap_eV": {"r²SCAN+rVV10": 0.61, "HSE06-D3(BJ)": 0.98}, "dipole_e_Å": 0.04}, {"state": "the saddle", "is": "a saddle", "energy_eV": -0.13, "lengths_Å": {"Si145–Si11": 2.83, "H146–Si12": 1.6, "Si145–H146": 1.71}, "angles_deg": {"H146–Si145–Si11": 82, "Si145–H146–Si12": 115}, "imaginary_wavenumber_per_cm": 178, "stiff_vibrations_per_cm": [1716, 2131, 2219, 2259], "bonded_neighbours_Å": {"Si11": "Si27 2.38, Si12 2.38, Si23 2.39, Si145 2.83", "Si12": "H146 1.60, Si24 2.35, Si28 2.35, Si11 2.38, Si145 2.79", "Si145": "H147 1.48, H149 1.48, H148 1.50, H146 1.71, Si12 2.79, Si11 2.83", "H146": "Si12 1.60, Si145 1.71"}, "loewdin_charges_e": {"Si11": -0.19, "Si12": 0.22, "Si145": 0.64, "H146": -0.05, "mean of all atoms": 0.04}, "moments_muB": {"cell": 1.0, "Si8": 0.56}, "gap_eV": {"r²SCAN+rVV10": 0.62, "HSE06-D3(BJ)": 0.99}, "dipole_e_Å": -0.11}, {"state": "the path's end", "is": "a minimum", "energy_eV": -2.32, "lengths_Å": {"Si145–Si11": 2.34, "H146–Si12": 1.49, "Si145–H146": 4.0}, "stiff_vibrations_per_cm": [2161, 2189, 2210, 2223], "bonded_neighbours_Å": {"Si11": "Si145 2.34, Si27 2.37, Si23 2.38, Si12 2.41", "Si12": "H146 1.49, Si24 2.35, Si28 2.36, Si11 2.41", "Si145": "H147 1.48, H148 1.49, H149 1.49, Si11 2.34", "H146": "Si12 1.49"}, "loewdin_charges_e": {"Si11": 0.01, "Si12": 0.16, "Si145": 0.42, "H146": -0.04, "mean of all atoms": 0.04}, "moments_muB": {"cell": 1.0, "Si8": 0.57}, "gap_eV": {"r²SCAN+rVV10": 0.61, "HSE06-D3(BJ)": 0.98}, "dipole_e_Å": -0.24}]}, "structures": {"about": "Positions in Å of the reacting groups and the atoms that hold them, with the vacuum along +z. The slab is periodic in its plane, so two bonded atoms may be printed a cell apart. The minima and saddles are r²SCAN+rVV10's.", "the path's start": "Si11 8.25 7.61 15.26; Si12 10.54 7.71 14.67; Si23 7.85 5.76 13.78; Si24 11.40 5.75 13.73; Si27 7.78 9.47 13.82; Si28 11.40 9.71 13.79; Si145 11.00 7.60 17.68; H146 11.49 7.74 16.22; H147 10.29 6.31 17.76; H148 12.27 7.60 18.43; H149 10.16 8.77 17.97", "the saddle": "Si11 8.29 7.61 15.16; Si12 10.63 7.71 14.73; Si23 7.85 5.72 13.76; Si24 11.40 5.73 13.73; Si27 7.78 9.50 13.80; Si28 11.40 9.72 13.78; Si145 9.97 7.66 17.44; H146 11.18 7.69 16.24; H147 9.38 6.33 17.71; H148 11.21 7.73 18.27; H149 9.22 8.89 17.78", "the path's end": "Si11 8.40 7.63 15.00; Si12 10.81 7.70 14.99; Si23 7.84 5.69 13.73; Si24 11.40 5.78 13.76; Si27 7.79 9.55 13.75; Si28 11.39 9.65 13.81; Si145 7.41 7.70 17.11; H146 11.34 7.66 16.39; H147 7.84 6.56 17.95; H148 7.75 8.97 17.78; H149 5.93 7.64 16.93"}, "run_times": ["relaxations with the learned potential PET-MAD and D3(BJ) (144 atoms): 66 s on 8 vCPUs (AMD EPYC).", "r²SCAN+rVV10 relaxation in our DFT code, with the learned potential PET-MAD choosing the steps, 6 runs (144 to 149 atoms): 147 to 581 s each on 16 vCPUs (AMD EPYC).", "r²SCAN+rVV10 single point in our DFT code, with a search for lower electronic states, 9 runs (144 to 149 atoms): 109 to 345 s each on 16 vCPUs (AMD EPYC).", "search for the step's paths with the learned potential PET-MAD and D3(BJ), 2 runs (149 to 162 atoms): 1,002 to 5,622 s each on 16 vCPUs (Intel Xeon).", "r²SCAN+rVV10 relaxation of a molecule in our DFT code, with the learned potential PET-MAD choosing the steps (5 atoms): 19 s on 8 vCPUs (AMD EPYC).", "r²SCAN+rVV10 single point of a molecule in our DFT code, with a search for lower electronic states (5 atoms): 20 s on 8 vCPUs (AMD EPYC).", "r²SCAN+rVV10 search for saddles and their ends in our DFT code, with the learned potential PET-MAD choosing the steps (149 atoms): 1,531 s on 16 vCPUs (AMD EPYC).", "rev-vdW-DF2 single point of a molecule in our DFT code, with a search for lower electronic states (5 atoms): 10 s on 8 vCPUs (AMD EPYC).", "RPBE single point of a molecule in our DFT code, with a search for lower electronic states (5 atoms): 6 s on 8 vCPUs (AMD EPYC).", "HSE06-D3(BJ) single point of a molecule in our DFT code, with a search for lower electronic states (5 atoms): 15 s on 8 vCPUs (AMD EPYC).", "rev-vdW-DF2 single point in our DFT code, with a search for lower electronic states (144 atoms): 82 s on 16 vCPUs (AMD EPYC).", "RPBE single point in our DFT code, with a search for lower electronic states (144 atoms): 92 s on 16 vCPUs (AMD EPYC).", "HSE06-D3(BJ) single point in our DFT code, with a search for lower electronic states (144 atoms): 18 s on one H200.", "rev-vdW-DF2 single points on 3 structures in our DFT code, with a search for lower electronic states (149 atoms): 250 s on 16 vCPUs (AMD EPYC).", "RPBE single points on 3 structures in our DFT code, with a search for lower electronic states (149 atoms): 259 s on 16 vCPUs (AMD EPYC).", "HSE06-D3(BJ) single points on 3 structures in our DFT code, with a search for lower electronic states (149 atoms): 54 s on one H200.", "r²SCAN+rVV10 force constants by finite differences in our DFT code, 4 runs (144 to 149 atoms): 914 to 1,489 s each on 16 vCPUs (AMD EPYC).", "r²SCAN+rVV10 force constants by finite differences in our DFT code (5 atoms): 48 s on 8 vCPUs (AMD EPYC)."]}